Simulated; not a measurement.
{"material": "amorphous Ti₃₉Y₃₅Zr₂₆ oxide", "nominal_atomic_percent": {"O": 64.6, "Ti": 13.81, "Y": 12.39, "Zr": 9.2}, "how_its_cells_were_made": "The learned potential PET-MAD-S 1.6 cooled 6 melts of about 98 atoms (starting temperature 3600 to 4300 K) at 80 to 250 K/ps, with its pressure corrected to DFT's, to 45% of their starting temperature, and then to 300 K in a few ps. VASP, in r²SCAN+rVV10 without spin, then relaxed each glass's atoms and volume at 0 K. Springs kept the hot anions from pairing. So fast a quench leaves more disorder than a real glass has, and the composition may really crystallise or unmix.", "cell": "Number 1 of 6. One cell's values scatter about the glass's.", "atoms_in_the_cell": {"O": 64, "Ti": 14, "Y": 12, "Zr": 9}, "structure": {"method": "A learned potential's quench, last relaxed in r²SCAN+rVV10 by our DFT code.", "cubic_cell_side_angstrom": 10.663, "positions_angstrom": {"O": [[8.81, 7.17, 5.82], [3.6, 3.66, 6.77], [9.38, 4.78, 8.59], [0.5, 5.47, 4.83], [10.1, 1.99, 2.79], [4.35, 0.54, 10.48], [9.19, 10.29, 2.26], [5.86, 4.68, 2.28], [4.21, 5.31, 4.79], [7.11, 6.71, 1.17], [3.95, 5.58, 0.48], [0.14, 3.61, 0.67], [2.33, 1.15, 8.69], [7.4, 2.7, 6.87], [5.38, 6.53, 6.81], [3.2, 8.65, 0.38], [8.2, 1.14, 4.67], [3.75, 8.3, 4.0], [5.15, 9.49, 2.09], [2.03, 6.78, 9.58], [9.46, 5.05, 2.61], [9.25, 9.96, 8.28], [7.84, 3.15, 3.05], [5.95, 4.26, 8.8], [7.05, 10.16, 0.42], [8.52, 7.5, 3.22], [4.64, 1.21, 7.45], [5.47, 0.52, 5.04], [4.01, 2.53, 2.79], [0.72, 0.26, 4.14], [5.68, 9.6, 8.19], [7.13, 9.64, 3.54], [1.57, 9.5, 2.13], [6.37, 1.25, 2.21], [10.53, 6.46, 0.36], [0.61, 7.88, 3.72], [9.81, 3.19, 5.46], [8.16, 9.53, 6.04], [2.79, 10.04, 6.41], [7.75, 4.85, 5.17], [5.85, 3.01, 4.75], [2.66, 7.1, 5.86], [1.88, 1.36, 1.58], [3.38, 0.01, 3.69], [5.62, 6.91, 9.73], [8.01, 4.43, 0.28], [5.76, 8.69, 5.55], [1.94, 3.28, 4.2], [7.01, 1.15, 9.24], [10.33, 7.26, 8.28], [1.58, 9.34, 8.8], [1.33, 1.76, 6.13], [6.26, 6.87, 4.09], [1.31, 5.38, 7.34], [9.0, 8.63, 0.19], [0.41, 8.87, 6.38], [5.48, 2.93, 0.25], [0.09, 10.61, 0.27], [1.78, 5.63, 2.47], [9.92, 1.68, 8.94], [7.69, 7.63, 8.19], [3.76, 8.01, 8.34], [8.49, 1.85, 0.69], [2.41, 3.57, 10.12]], "Ti": [[5.87, 7.78, 8.09], [9.27, 8.42, 7.16], [7.59, 8.24, 4.8], [3.73, 7.19, 10.17], [4.6, 7.08, 5.1], [8.16, 1.03, 2.87], [0.28, 6.21, 3.16], [0.36, 0.29, 2.26], [0.51, 2.21, 4.61], [5.15, 9.75, 4.0], [6.06, 1.11, 0.22], [7.98, 2.94, 5.11], [5.72, 2.92, 2.92], [9.21, 3.47, 1.51]], "Y": [[0.75, 5.05, 9.58], [6.72, 0.42, 6.88], [8.65, 6.59, 9.98], [8.09, 3.08, 9.07], [0.79, 8.42, 0.13], [3.63, 1.65, 5.39], [9.72, 5.3, 6.46], [2.59, 3.8, 1.75], [4.04, 2.79, 8.9], [0.57, 0.23, 7.49], [1.01, 1.83, 10.25], [5.72, 4.42, 6.49]], "Zr": [[3.62, 10.2, 8.27], [3.41, 10.36, 1.62], [7.52, 8.65, 1.72], [8.83, 0.0, 10.13], [7.52, 5.6, 3.12], [5.88, 5.03, 0.19], [1.69, 7.62, 7.61], [2.36, 4.95, 5.61], [1.89, 9.15, 4.54]]}}, "density": {"method": "The volume that VASP's r²SCAN+rVV10 gave after the learned potential's quench.", "known_error": "It was 4% from the measured density (root mean square) in 45 oxide glasses and dense films.", "g_per_cm3": 4.91}, "thermal_conductivity": {"method": "Calculated by the harmonic theory of Allen and Feldman, in r²SCAN+rVV10 without spin, by our plane-wave PAW DFT code. That relaxed the cell's atoms again at its volume, to 0.003 eV/Å, and found its force constants by perturbation theory, at 500 eV and Γ. They were interpolated to 4×4×4 wavevectors, with the long-ranged forces of the Born charges. A mode's diffusivity sums its couplings to the others by the heat flux, and we gave that sum's delta function a Gaussian's standard deviation of 1.2 meV, which is four spacings of the lower half of the modes. The modes have Bose–Einstein statistics, and the structure is frozen at every temperature. Anharmonicity, the long free paths of sound waves, any electrons' heat and a film's interfaces are left out.", "known_error": "It usually reads low, and it failed its check on films. For about 55 bulk oxide glasses at room temperature, it gave a median 0.8 of the measured value, and 0.65 to 1.1 for eight in ten. About a quarter of those were measured as diffusivities, which we multiplied by our own heat capacities. For 19 oxide and nitride films the median was 0.8 too, but that range was 0.5 to 1.6, and it predicted the changes between one laboratory's films no better than assuming none. In–Zn and In–Ga–Zn oxides read 0.45 to 0.75, and no oxide of Hf or Zr could be checked. Other temperatures are nearly unchecked, and the cold values can be much lower still, as Si₃N₄'s was at 100 K.", "cautions": ["Some of these results are doubtful; see the notes after them."], "at_300_k_w_per_m_k": 1.08, "along_x_y_and_z_at_300_k_w_per_m_k": [1.16, 1.09, 0.991], "by_temperature_w_per_m_k": {"100 K": 0.519, "150 K": 0.735, "200 K": 0.892, "250 K": 1.0, "300 K": 1.08, "400 K": 1.18, "500 K": 1.23, "600 K": 1.26}, "notes_on_the_results": {"cautions": ["In this cell, some interpolated modes away from Γ are imaginary, and are left out.", "In this cell, halving or doubling the Gaussian changes the value at 100 K by 15%."]}}, "dielectric_response": {"method": "Perturbation theory in r²SCAN+rVV10 by our DFT code, on a shifted 2×2×2 mesh, with the ions' part from the harmonic modes at Γ. One soft mode can dominate that part in a cell.", "known_error": "These weren't themselves checked against measurements. In 356 oxide cells both constants were a median 2% above those of a method in VASP, whose static constant erred by about 25% against measured oxides. That one was 1.6 to 1.8 times too high for five of nine films with much La or Zr, and only 0.4 to 0.6 of the four highest measured constants, those of Nb₂O₅, SrTa₂O₆, LaLuO₃ and a bismuth borate.", "electronic_dielectric_constant": 4.76, "static_dielectric_constant": 30.4, "mean_born_charges_e": {"O": -2.53, "Ti": 4.77, "Y": 4.01, "Zr": 5.21}}, "notes_on_the_results": {"remarks": ["2 of the 6 melts showed Bragg peaks at first, and ended amorphous only when cooled again, faster."]}, "run_times": ["r²SCAN+rVV10 relaxation, perturbation theory with a field and Allen–Feldman sums in our DFT code (99 atoms): 562 s on 16 vCPUs (AMD EPYC)."]}